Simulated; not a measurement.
{"formula": "YMgAgAl", "space_group": "F-43m", "property": "relaxed structure and formation energy", "method": {"name": "r²SCAN", "program": "dft", "known_error": "On alloys and other crystals with few anions or none in our tests, it missed measured formation enthalpies by 0.05 eV per atom and volumes by 1.5% on average. Its competing phases and elements may have used any of our builds. Put on one zero, their energies agreed within 0.13 meV per atom in nine of ten, but about one magnetic run in fifty ended in another state."}, "notes": ["A learned potential took the relaxation's first steps, and DFT finished it. No distortion of lower symmetry was looked for, except any that an order of spins or orbitals brings, so the crystal may be unstable against one.", "The hull is built from a list of measured and predicted phases of these elements, in the same method. Most of those were relaxed by a learned potential and then loosely by DFT, which in a few left the potential's cell as it was.", "In our tests the cohesive energies of 22 transition metals missed by 0.4 eV per atom on average, and a compound carries its elements' errors in proportion.", "The states at the Fermi level are averaged over about 0.1 eV.", "The formation energy is relative to hcp Y (ferromagnetic in r²SCAN, unlike the real metal; the moments lower that metal by about 40 meV per Y atom), hcp Mg, fcc Ag and fcc Al.", "Our list of phases has no other structure of this formula, so none was compared."], "values": {"formation_energy_eV_per_atom": -0.312, "energy_above_hull_meV_per_atom": 65, "cohesive_energy_eV_per_atom": 3.38, "band_gap_eV": 0.0, "states_at_fermi_level_per_eV_per_atom": 0.33, "unenhanced_sommerfeld_coefficient_mJ_per_K2_per_mol_of_atoms": 0.77, "density_g_per_cm3": 4.9, "volume_Å3_per_atom": 21.01, "magnetic_order": "none", "dimensions_of_bonding": 3, "is_polar": false, "nearest_neighbours_Å": {"Mg–Ag": 3.01, "Y–Ag": 3.01, "Y–Al": 3.01}, "neighbours": {"Y": "4 Ag at 3.01 Å, 4 Al at 3.01 Å and 6 Mg at 3.48 Å", "Mg": "4 Ag at 3.01 Å, 4 Al at 3.01 Å and 6 Y at 3.48 Å", "Ag": "4 Y at 3.01 Å, 4 Mg at 3.01 Å and 6 Al at 3.48 Å", "Al": "4 Y at 3.01 Å, 4 Mg at 3.01 Å and 6 Ag at 3.48 Å"}, "lowest_mixture_of_other_formulas": [{"formula": "YAl2", "space_group": "Fd-3m", "share_of_atoms": 0.375, "formation_energy_eV_per_atom": -0.581, "structure_is_from": "the Materials Project"}, {"formula": "YMgAg", "space_group": "P-62m", "share_of_atoms": 0.375, "formation_energy_eV_per_atom": -0.284, "structure_is_from": "the Materials Project"}, {"formula": "MgAg", "space_group": "Pm-3m", "share_of_atoms": 0.25, "formation_energy_eV_per_atom": -0.211, "structure_is_from": "the Materials Project"}], "energy_above_that_mixture_meV_per_atom": 65}, "structure": {"cell": {"a": 6.953}, "sites": [["Y", "4a", 0, 0, 0], ["Mg", "4b", 0.5, 0.5, 0.5], ["Ag", "4c", 0.25, 0.25, 0.25], ["Al", "4d", 0.75, 0.75, 0.75]], "relaxed_in": "r²SCAN", "before_relaxation": {"source": "a calculated one from the Alexandria database", "space_group": "F-43m", "cell": {"a": 6.983}, "sites": [["Y", "4a", 0, 0, 0], ["Mg", "4b", 0.5, 0.5, 0.5], ["Ag", "4c", 0.25, 0.25, 0.25], ["Al", "4d", 0.75, 0.75, 0.75]]}}, "notes_on_the_results": {"notes": ["No lower state came from starting with parallel or opposed spins."]}, "run_times": {"relaxation_and_ground_state": ["The learned potential PET-MAD, first guess at the structure, which DFT may not use (4 atoms): 9 s on 4 vCPUs (Intel Xeon).", "r²SCAN single point, 9 runs: from 4 s (4 atoms, 432 k-points, light settings) to 14 s (8 atoms, 256 k-points, spin-polarised, light settings) on 4 vCPUs (AMD EPYC), summing to 65 s.", "r²SCAN relaxation, 2 runs (4 atoms, 4 steps): 8 s (432 k-points) and 17 s (14×14×14 k-mesh) on 4 vCPUs (AMD EPYC).", "r²SCAN single point with band energies (4 atoms, 8×8×8 k-mesh, bands at 108 k-points): 7 s on 4 vCPUs (AMD EPYC).", "Together these used 7.1 vCPU-minutes."]}}